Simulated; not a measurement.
{"formula": "Y14ScIn", "space_group": "P4/mmm", "property": "surface energy and work function", "of": {"face": "(0 0 1)", "terminations": ["Y2ScIn, with 4 Y at 2.44 Å beneath it as cut", "4 Y, with 4 Y at 2.58 Å and 4 Y at 5.16 Å beneath it as cut"]}, "method": {"name": "r²SCAN on a slab", "program": "dft", "known_error": "In our r²SCAN tests on four faces of Fe and Ni, work functions were 0.25 to 1.0 eV too low, and Fe's mean surface energy matched measurement; other magnets' are untested."}, "notes": ["The slab was started in the crystal's magnetic order, and no other was tried at the face.", "The surface stress is rough: in our test on one face of a metal, it went from 0.8 to 1.9 N/m with the mesh and the thickness.", "The moments are sizes, for each element's outermost atoms, however deep those lie. Each is within a sphere whose radius is about 0.4 of its atom's shortest bond, so a change in that bond at the face changes the value by that alone.", "The cut breaks 15.8 Y–Y (3.51 Å), 7.9 Y–In (3.51 Å) and 7.9 Y–Sc (3.50 Å) bonds per nm², for the two new faces together.", "The slab's two sides differ, so its energy and stress are their means, and any pair of numbers is in the order of the terminations.", "The slab is bare and stoichiometric. A learned potential (PET-OMat) chose its cut and starting positions, from which r²SCAN relaxed it, with its middle held. A reconstruction may have been missed, and no other thickness was tried.", "The remaining notes are on the crystal's structure and ground state.", "r²SCAN can give a metal moments that are too large, or that the real one lacks, and can choose the wrong order."], "caution": "Some of these results are doubtful; see the notes after them.", "structure": {"cell": {"a": 7.125, "c": 10.036}, "sites": [["Y", "1a", 0, 0, 0], ["Y", "1c", 0.5, 0.5, 0], ["Y", "2e", 0, 0.5, 0.5], ["Y", "2f", 0, 0.5, 0], ["Y", "8r", 0.2493, 0.2493, 0.2571], ["Sc", "1b", 0, 0, 0.5], ["In", "1d", 0.5, 0.5, 0.5]], "relaxed_in": "r²SCAN", "starting_structure": "a calculated one from the Alexandria database", "slab": {"atoms": 32, "thickness_A": 20.1, "surface_cell": {"a": 7.12, "b": 7.12, "gamma": 90.0}}}, "values": {"mean_surface_energy_J_per_m2": 0.95, "work_function_eV": [2.86, 3.23], "mean_tensile_surface_stress_averaged_over_directions_N_per_m": 0.4, "outer_atoms_move_out_from_slab_middle_A": [{"Y": 0.03, "Sc": -0.21, "In": -0.42}, {"Y": -0.1}], "moment_within_spheres_of_topmost_atoms_μB": [{"Y": 0.18}, {"Y": 0.5}], "their_moment_within_spheres_in_the_crystal_μB": [{"Y": 0.31}, {"Y": 0.0}]}, "ground_state": {"method": "r²SCAN", "program": "dft", "energy_above_hull_meV_per_atom": 77, "magnetic_order": "antiferromagnetic"}, "notes_on_the_results": {"notes": ["Those differ slightly, which adds to the error of any difference between the runs, and can by itself fail a check.", "The final run leaves forces of up to 0.23 eV/Å, so the slab isn't fully relaxed.", "The final run lies 0.02 J/m² below the end of the relaxation, so it may be in another state of its spins or orbitals, in which the atoms weren't relaxed.", "Another cut of this face gives 0.95 J/m², as the mean of its two sides."]}, "run_times": {"this_property": ["The learned potential PET-OMat, first guess at the structure, which DFT may not use (32 atoms): 10 s on 4 vCPUs (Intel Xeon).", "The learned potential PET-OMat, screening and relaxations of candidate slabs, 3 runs (at most 96 atoms): from 42 s (1 face) to 1.8 min (8 faces) on 16 vCPUs (AMD EPYC), summing to 3.5 min.", "r²SCAN relaxation in a fixed cell, 5 runs (spin-polarised, cell with vacuum): from 12 min (32 atoms, 36 k-points, 5 steps) to 25 min (64 atoms, 12 k-points, 8 steps) on 16 vCPUs (Intel Xeon), summing to 97 min.", "r²SCAN relaxation in a fixed cell (64 atoms, 12 k-points, spin-polarised, cell with vacuum, 6 steps): 15 min on 32 vCPUs (Intel Xeon).", "r²SCAN single point, 6 runs (spin-polarised): from 7.2 min (32 atoms, 240 k-points) to 35 min (64 atoms, 24 k-points, cell with vacuum) on 16 vCPUs (Intel Xeon), summing to 98 min.", "r²SCAN single point, with its SCF unconverged (32 atoms, 64 k-points, spin-polarised, cell with vacuum): 62 min on 16 vCPUs (Intel Xeon).", "r²SCAN single point, with its SCF unconverged (64 atoms, 24 k-points, spin-polarised, cell with vacuum): 1.7 h on 32 vCPUs (Intel Xeon).", "r²SCAN single point, 2 runs (spin-polarised, cell with vacuum): 91 min (32 atoms, 64 k-points) and 2.4 h (64 atoms, 24 k-points) on 32 vCPUs.", "Together these used 256 vCPU-hours.", "These runs were for 5 cuts of its faces together."]}}